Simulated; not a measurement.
{"formula": "RhAsS", "space_group": "Pca2_1", "property": "orbital make-up of the electronic states", "method": {"name": "r²SCAN, with Löwdin's projections of the states", "program": "our DFT code", "known_error": "In our tests on 61 crystals, our DFT code and VASP agreed within 0.05 eV on a centre and 1 point on a share nine times in ten, but another choice of orbitals often changes a share by 10 to 60% of itself, and typically moves a centre by 0.1 eV, or by 0.3 for an early metal's d and 0.7 for a metal's p."}, "notes": ["Our DFT code projects the states on free atoms' orbitals, made orthogonal by Löwdin's method, and our own script averages over energy, so counts and shares are approximate.", "A shell's centre is the mean energy of the middle 80% of its filled states, over all its element's atoms, and its marks are the means around their 10% and 90% points. Its count includes its share of the bonds, so a formally empty shell has one too.", "Energies are from the valence-band top, and states are counted down to −12 eV, or −17 for As 4s, As 4p and S 3p. A shell may have gaps between its marks, so its centre is a mean and needn't be a level. Weight in a distant band can pull a mark far out, and the centre too.", "The shares of the highest filled and the lowest empty state are means over any states that are degenerate with them. Those within 0.3 eV can differ, since a flatter band nearby can outweigh that state.", "The rest of the states lies in shells that aren't named, such as most elements' outer s, or in no orbital, as between the atoms. Most metals' empty p shells aren't projected on, so their neighbours' counts and shares take in part of that weight.", "The remaining notes are on the crystal's structure and ground state.", "The gap in r²SCAN is typically 20 to 30% too narrow, by our tests."], "structure": {"cell": {"a": 5.808, "b": 5.818, "c": 5.8}, "sites": [["Rh", "4a", 0.0001, 0.2469, 0], ["As", "4a", 0.1145, 0.6339, 0.1146], ["S", "4a", 0.1133, 0.1366, 0.3875]], "relaxed_in": "r²SCAN", "starting_structure": "a calculated one from the Open Quantum Materials Database"}, "values": {"filled_shells": {"Rh 4d": {"electrons_per_atom": 8.1, "centre_eV": -2.45, "lower_mark_eV": -5.2, "upper_mark_eV": -1.0}, "As 4s": {"electrons_per_atom": 1.6, "centre_eV": -10.71, "lower_mark_eV": -14.1, "upper_mark_eV": -6.0}, "As 4p": {"electrons_per_atom": 3.2, "centre_eV": -3.42, "lower_mark_eV": -7.6, "upper_mark_eV": -0.7}, "S 3p": {"electrons_per_atom": 4.4, "centre_eV": -3.91, "lower_mark_eV": -6.7, "upper_mark_eV": -0.8}}, "shares_within_0.3_eV_of_the_valence_band_top_percent": {"S 3p": 39, "As 4p": 32, "Rh 4d": 25, "the rest": 5}, "shares_within_0.3_eV_of_the_conduction_band_bottom_percent": {"Rh 4d": 50, "S 3p": 18, "As 4p": 13, "As 4s": 10, "the rest": 8}, "shares_of_the_highest_filled_state_percent": {"S 3p": 43, "As 4p": 35, "Rh 4d": 18, "the rest": 4}, "shares_of_the_lowest_empty_state_percent": {"Rh 4d": 61, "S 3p": 13, "As 4s": 11, "As 4p": 4, "the rest": 11}}, "ground_state": {"method": "r²SCAN", "program": "our DFT code", "energy_above_hull_meV_per_atom": 0, "magnetic_order": "none"}, "run_times": {"this_property": ["Our DFT code, r²SCAN single point with density of states (12 atoms, 5×5×5 k-mesh, 10×10×10 k-mesh for the density of states): 33 s on 16 vCPUs (AMD EPYC)."]}}